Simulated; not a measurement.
{"formula": "Fe4Al11", "space_group": "P-1", "property": "electric field gradients and quadrupole couplings", "method": {"name": "r²SCAN", "program": "dft", "known_error": "In our tests on 74 crystals, none a known magnet or with a U, 83 quadrupole couplings lay typically 10% from the measured ones, but small ones can be far off, and in four salts with nearly degenerate d orbitals Fe's Mössbauer splittings were mostly 1.6 to 3 times too large."}, "notes": ["The gradients are for atoms at rest. Vzz is the tensor's principal value of largest size. A coupling is the size of eQVzz/h, for the isotope's tabulated quadrupole moment Q (Stone, IAEA, INDC(NDS)-0833, 2021). A site's number counts its element's sites in the structure's order.", "The gradients are those of the magnetic state, whose order, uneven filling of the orbitals or slight distortion can give a site a gradient or an asymmetry that the structure's symmetry forbids. Where it makes a site's atoms differ, the largest is given. An NQR line leaves out the hyperfine field of that order, which would split it.", "The remaining notes are on the crystal's structure and ground state.", "r²SCAN puts the magnetic metals Cr, Fe and Co too low in energy beside many of their compounds, so one that has been made can seem unstable, most of all where that element is among its competing phases.", "r²SCAN can give a metal moments that are too large, or that the real one lacks, and can choose the wrong order."], "caution": "Some of these results are doubtful; see the notes after them.", "structure": {"cell": {"a": 4.967, "b": 4.97, "c": 8.656, "alpha": 75.23, "beta": 89.34, "gamma": 79.89}, "sites": [["Fe", "2i", 0.2934, 0.846, 0.6006], ["Fe", "2i", 0.3301, 0.6174, 0.1313], ["Al", "1a", 0, 0, 0], ["Al", "2i", 0.0458, 0.8253, 0.3228], ["Al", "2i", 0.1569, 0.5322, 0.87], ["Al", "2i", 0.1938, 0.2704, 0.3733], ["Al", "2i", 0.4359, 0.3279, 0.6284], ["Al", "2i", 0.4841, 0.1127, 0.1249]], "relaxed_in": "r²SCAN", "starting_structure": "a guess, made by putting other elements into another crystal's structure, and relaxing or resizing it with learned potentials"}, "values": {"sites": {"Fe1": {"Vzz_1e21_V_per_m2": 2.34, "asymmetry": 0.74}, "Fe2": {"Vzz_1e21_V_per_m2": 2.36, "asymmetry": 0.78}, "Al1": {"Vzz_1e21_V_per_m2": -5.42, "asymmetry": 0.08, "Vzz_axis": "towards a neighbouring Fe", "isotope": "27Al", "quadrupole_coupling_size_MHz": 19.2, "highest_NQR_line_MHz": 5.76}, "Al2": {"Vzz_1e21_V_per_m2": -3.89, "asymmetry": 0.46, "Vzz_axis": "towards a neighbouring Fe", "isotope": "27Al", "quadrupole_coupling_size_MHz": 13.8, "highest_NQR_line_MHz": 3.98}, "Al3": {"Vzz_1e21_V_per_m2": 2.28, "asymmetry": 0.43, "Vzz_axis": "at 66° to its shortest bond (to Fe)", "isotope": "27Al", "quadrupole_coupling_size_MHz": 8.08, "highest_NQR_line_MHz": 2.34}, "Al4": {"Vzz_1e21_V_per_m2": 3.36, "asymmetry": 0.32, "Vzz_axis": "at 85° to its shortest bond (to Fe)", "isotope": "27Al", "quadrupole_coupling_size_MHz": 11.9, "highest_NQR_line_MHz": 3.51}, "Al5": {"Vzz_1e21_V_per_m2": -1.52, "asymmetry": 0.54, "Vzz_axis": "at 29° to its shortest bond (to Fe)", "isotope": "27Al", "quadrupole_coupling_size_MHz": 5.38, "highest_NQR_line_MHz": 1.53}, "Al6": {"Vzz_1e21_V_per_m2": 2.39, "asymmetry": 0.35, "Vzz_axis": "at 70° to its shortest bond (to Fe)", "isotope": "27Al", "quadrupole_coupling_size_MHz": 8.47, "highest_NQR_line_MHz": 2.48}}}, "ground_state": {"method": "r²SCAN", "program": "dft", "energy_above_hull_meV_per_atom": 24, "magnetic_order": "ferromagnetic", "kind_of_order_is_decided_in_this_method": false}, "notes_on_the_results": {"notes": ["By Löwdin's projections, Al1's p orbital along the axis of Vzz holds 0.85 electrons, and the two across it 0.62 each on average; Al2's p orbital along the axis of Vzz holds 0.85 electrons, and the two across it 0.69 each on average; Al4's p orbital along the axis of Vzz holds 0.62 electrons, and the two across it 0.80 each on average. These counts move charge from anions to cations, so they compare only between sites with like neighbours, and to about 0.03 electron. In our tests such counts followed large changes of a gradient, but not always those of about 10%.", "At Fe1 and Fe2, a coarser mesh of k-points may change the gradient by up to a quarter, or by 0.04 × 10²¹ V/m² where it is small.", "The remaining notes are on the crystal's structure and ground state.", "The magnetic order is undecided, since the lowest states are too close to rank with confidence."]}, "run_times": {"this_property": ["r²SCAN single point with electric field gradients, 2 runs (15 atoms, spin-polarised): 68 s (480 k-points) and 2.0 min (1,008 k-points) on 16 vCPUs (AMD EPYC).", "r²SCAN single point (15 atoms, 500 k-points, spin-polarised): 86 s on 16 vCPUs (AMD EPYC).", "Together these used 74 vCPU-minutes."]}}